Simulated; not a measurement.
{"formula": "Sc5CuIn4", "space_group": "P4/mmm", "property": "electric field gradients and quadrupole couplings", "method": {"name": "r²SCAN", "program": "dft", "known_error": "In our tests on 74 crystals, none a known magnet or with a U, 83 quadrupole couplings lay typically 10% from the measured ones, but small ones can be far off, and in four salts with nearly degenerate d orbitals Fe's Mössbauer splittings were mostly 1.6 to 3 times too large."}, "notes": ["The gradients are for atoms at rest. Vzz is the tensor's principal value of largest size. A coupling is the size of eQVzz/h, for the isotope's tabulated quadrupole moment Q (Stone, IAEA, INDC(NDS)-0833, 2021). A site's number counts its element's sites in the structure's order.", "Spin–orbit coupling is left out, which can move the gradients at and beside In. In our tests it moved some heavy elements' by next to nothing, and Bi's in Bi₂Se₃ by over half.", "The gradients are those of the magnetic state, whose order, uneven filling of the orbitals or slight distortion can give a site a gradient or an asymmetry that the structure's symmetry forbids. Where it makes a site's atoms differ, the largest is given. An NQR line leaves out the hyperfine field of that order, which would split it.", "The remaining notes are on the crystal's structure and ground state.", "r²SCAN can give a metal moments that are too large, or that the real one lacks, and can choose the wrong order."], "caution": "The crystal's structure or ground state is in some doubt; see the notes after the results.", "values": {"sites": {"Sc1": {"Vzz_1e21_V_per_m2": 1.28, "asymmetry": 0.0, "isotope": "45Sc", "quadrupole_coupling_size_MHz": 6.81, "highest_NQR_line_MHz": 1.46}, "Sc2": {"Vzz_1e21_V_per_m2": 1.25, "asymmetry": 0.0, "isotope": "45Sc", "quadrupole_coupling_size_MHz": 6.64, "highest_NQR_line_MHz": 1.42}, "Sc3": {"Vzz_1e21_V_per_m2": 0.46, "asymmetry": 0.0, "isotope": "45Sc", "quadrupole_coupling_size_MHz": 2.43, "highest_NQR_line_MHz": 0.52}, "Cu": {"Vzz_1e21_V_per_m2": 2.83, "asymmetry": 0.0, "Vzz_axis": "along c", "isotope": "63Cu", "quadrupole_coupling_size_MHz": 15.0, "highest_NQR_line_MHz": 7.52}, "In1": {"Vzz_1e21_V_per_m2": -11.8, "asymmetry": 0.0, "isotope": "115In", "quadrupole_coupling_size_MHz": 220, "highest_NQR_line_MHz": 36.7}, "In2": {"Vzz_1e21_V_per_m2": -10.0, "asymmetry": 0.0, "isotope": "115In", "quadrupole_coupling_size_MHz": 187, "highest_NQR_line_MHz": 31.1}}}, "structure": {"cell": {"a": 3.255, "c": 20.084}, "sites": [["Sc", "1a", 0, 0, 0], ["Sc", "2g", 0, 0, 0.2126], ["Sc", "2g", 0, 0, 0.4218], ["Cu", "1d", 0.5, 0.5, 0.5], ["In", "2h", 0.5, 0.5, 0.1064], ["In", "2h", 0.5, 0.5, 0.3176]], "relaxed_in": "r²SCAN", "starting_structure": "a calculated one from the Alexandria database"}, "ground_state": {"method": "r²SCAN", "program": "dft", "energy_above_hull_meV_per_atom": 17, "magnetic_order": "ferrimagnetic", "kind_of_order_is_decided_in_this_method": false}, "notes_on_the_results": {"notes": ["By Löwdin's projections, Cu's d orbitals hold 9.68 electrons, and dxy + dx²−y² − (dxz + dyz)/2 − dz² is −0.02, with z along the axis of Vzz. These counts move charge from anions to cations, so they compare only between sites with like neighbours, and to about 0.03 electron. A positive imbalance makes Vzz more positive, but uneven p orbitals, which aren't counted, often outweigh it.", "At Sc1, Sc2, Sc3, In1 and In2, a coarser mesh of k-points may change the gradient by up to a quarter, or by 0.04 × 10²¹ V/m² where it is small.", "The remaining notes are on the crystal's structure and ground state.", "The magnetic order is undecided, since the lowest states are too close to rank with confidence."]}, "run_times": {"this_property": ["r²SCAN single point with electric field gradients, 2 runs (10 atoms, spin-polarised): 40 s (900 k-points) and 64 s (1,944 k-points) on 16 vCPUs (AMD EPYC).", "r²SCAN single point (10 atoms, 484 k-points, spin-polarised): 26 s on 16 vCPUs (AMD EPYC).", "Together these used 35 vCPU-minutes."]}}